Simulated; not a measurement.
{"formula": "Cu2GaBS4", "space_group": "I-4", "property": "band gap", "method": {"name": "HSE06, without phonons or spin–orbit coupling, but for the values that name the coupling", "program": "dft", "known_error": "In our tests on 80 compounds of Cu or Ag, HSE06 missed the measured gap by 0.35 eV on average, and was usually too narrow."}, "structure": {"cell": {"a": 5.138, "c": 9.849}, "sites": [["Cu", "2a", 0, 0, 0], ["Cu", "2c", 0, 0.5, 0.25], ["Ga", "2b", 0, 0, 0.5], ["B", "2d", 0, 0.5, 0.75], ["S", "8g", 0.2184, 0.2778, 0.8627]], "relaxed_in": "r²SCAN", "starting_structure": "a calculated one from the Open Quantum Materials Database"}, "values": {"band_gap_eV": 3.08, "gap_type": "direct", "valence_top_at": "Γ", "conduction_bottom_at": "Γ", "least_direct_gap_eV": 3.08, "band_gap_with_spin_orbit_eV": 3.07}, "ground_state": {"method": "r²SCAN", "program": "dft", "energy_above_hull_meV_per_atom": 9, "band_gap_eV": 2.2, "magnetic_order": "none"}, "notes_on_the_results": {"notes": ["The gap with spin–orbit coupling is HSE06's, less the 0.01 eV that the coupling takes from the gap in r²SCAN on this structure."]}, "run_times": {"this_property": ["HSE06 single point with band energies (8 atoms, 75 k-points, bands at 5 k-points): 25 s on 16 vCPUs (AMD EPYC).", "r²SCAN+SOC single point with band energies (8 atoms, 75 k-points, with a search for the band edges): 33 s on 16 vCPUs (AMD EPYC).", "Together these used 15 vCPU-minutes.", "Of these, the runs added for a study of the band edges with spin–orbit coupling used 8.8 vCPU-minutes."]}}